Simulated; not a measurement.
{"formula": "KPdF6", "space_group": "R-3m", "property": "plasma frequency and Fermi velocity", "method": {"name": "r²SCAN", "program": "The DFT code and BoltzTraP2 26.3.1", "known_error": "In our tests on 28 metals, its plasma frequencies missed the measured ones by 13% in the median and were mostly too high, most of all in the magnets Fe and FeSn, at 1.7 and 2.6 times the measured."}, "notes": ["BoltzTraP2 interpolated the bands from 568 irreducible k-points. The sums over the Fermi surface are at 300 K, without spin–orbit coupling. The plasma frequency is Drude's, unscreened. All electrons are taken to have one mean free path λ, which isn't calculated. Correlations that make electrons heavier are left out.", "These are the figures of the magnetic order that is given, and can change much with that order.", "The remaining notes are on the crystal's structure and ground state.", "Without a U, r²SCAN can turn an insulating oxide or halide with moments into a metal.", "r²SCAN can give a metal moments that are too large, or that the real one lacks, and can choose the wrong order."], "caution": "The crystal's structure or ground state is in some doubt; see the notes after the results.", "structure": {"cell": {"a": 7.453, "c": 7.222}, "sites": [["K", "3a", 0, 0, 0], ["Pd", "3b", 0, 0, 0.5], ["F", "18h", 0.1173, 0.8827, 0.6539]], "relaxed_in": "r²SCAN", "starting_structure": "a calculated one, made by putting other elements into a structure from the Materials Project or the Crystallography Open Database and relaxing it with the learned potential PET-OMat"}, "values": {"plasma_frequency_eV": 0.87, "rms_fermi_velocity_1e5_m_per_s": 1.04, "resistivity_times_mean_free_path_1e-16_ohm_m2": 68.8, "lowest_plasma_frequency_eV": 0.73, "highest_plasma_frequency_eV": 0.94, "resistivity_times_mean_free_path_along_best_axis_1e-16_ohm_m2": 60.5, "resistivity_times_mean_free_path_along_worst_axis_1e-16_ohm_m2": 94.8, "spin_polarisation_of_current_percent": -100}, "ground_state": {"method": "r²SCAN", "program": "dft", "energy_above_hull_meV_per_atom": 0, "magnetic_order": "ferromagnetic"}, "notes_on_the_results": {"notes": ["The plasma frequency is 0.94 eV in the ab plane and 0.73 along c, with a root mean square of 0.87.", "The resistivity times λ is 60.5 × 10⁻¹⁶ Ω m² in the ab plane and 94.8 along c, with a harmonic mean of 68.8.", "The mean plasma frequency is 0.00 eV for the majority spin and 0.87 eV for the minority spin, which add in squares. In these sums the two spins have 0.00 and 0.39 states per eV and atom. With one relaxation time, the current's spin polarisation is 100%, in favour of the minority spin.", "The remaining notes are on the crystal's structure and ground state.", "The Pd ions lie on a symmetry axis and, by a rough count from the net moment, may have their d level partly filled. Uniform strains that split it led to no clearly lower state, but no run started from a Jahn–Teller distortion that alternates from ion to ion. So r²SCAN could have missed a gap that needs such a distortion, or an order of the orbitals or charges."]}, "run_times": {"this_property": ["r²SCAN single point with band energies, 5 runs (8 atoms, 1,024 k-points, spin-polarised): from 13 s (bands at 226 k-points) to 27 s (bands at 320 k-points) on 16 vCPUs (Intel Xeon), summing to 88 s.", "BoltzTraP2, band interpolation and Boltzmann transport, 3 runs (8 atoms, 6 bands): from 3 s (88 irreducible k-points) to 4 s (568 irreducible k-points) on 4 vCPUs (AMD EPYC), summing to 10 s.", "Together these used 24 vCPU-minutes."]}}